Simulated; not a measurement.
{"formula": "Pd5Se4", "space_group": "P2_1/c", "property": "band gap", "method": {"name": "HSE06, without phonons or spin–orbit coupling", "program": "dft", "known_error": "In our tests HSE06 closed several narrow gaps, of up to 0.3 eV, and an optical one of 0.75 eV. A zero can also be false where the real crystal has a lower symmetry."}, "notes": ["The calculation keeps the crystal's symmetry, so it could miss a gap that needs orbitals or charges to order, or atoms to pair."], "values": {"band_gap_eV": 0.0}, "structure": {"cell": {"a": 6.683, "b": 4.633, "c": 11.202, "beta": 102.48}, "sites": [["Pd", "2a", 0, 0, 0], ["Pd", "4e", 0.2246, 0.1618, 0.676], ["Pd", "4e", 0.3293, 0.6706, 0.0034], ["Se", "4e", 0.0865, 0.1355, 0.3641], ["Se", "4e", 0.4865, 0.5458, 0.3561]], "relaxed_in": "r²SCAN", "starting_structure": "a calculated one from the Open Quantum Materials Database"}, "ground_state": {"method": "r²SCAN", "program": "dft", "energy_above_hull_meV_per_atom": 31, "band_gap_eV": 0.0, "magnetic_order": "none"}, "run_times": {"this_property": ["HSE06 single point with band energies (18 atoms, 50 k-points, bands at 15 k-points): 87 s on 16 vCPUs (AMD EPYC).", "HSE06 single point (18 atoms, 50 k-points): 53 s on 16 vCPUs (AMD EPYC).", "Together these used 37 vCPU-minutes."]}}